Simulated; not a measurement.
{"title": "Ga(CH₃)₂* → GaCH₃* + CH₃*, at a threefold atom at the trench's edge and the dimer atom that it bears (Ga–CH₃ and As–Ga(CH₃)₂) on GaAs(001)-β2(2×4)", "sort": "decomposition of an adsorbed fragment", "process": "epitaxy on GaAs from the vapour, or its doping, pretreatment or contamination", "equation": "Ga(CH₃)₂* → GaCH₃* + CH₃*", "surface": "GaAs(001)-β2(2×4): two As dimers on top and one in a trench. It is clean but for the reacting site. The site is a threefold atom at the trench's edge and the dimer atom that it bears (Ga and As), of which the first bears CH₃ and the second Ga(CH₃)₂. In the equation, * marks a group on the surface.", "series": [{"series": "decomposition of an adsorbed fragment, as the reaction changes (crystal: GaAs; face: (001)-β2(2×4); cover of the other sites: none; site: a threefold atom at the trench's edge and the dimer atom that it bears; group's atom: the anion; other atom's group: CH₃)", "what_changes": "the reaction", "here": "Ga(CH₃)₂* → GaCH₃* + CH₃*, at a threefold atom at the trench's edge and the dimer atom that it bears (Ga–CH₃ and As–Ga(CH₃)₂)"}], "method": {"slab": "The slab has 7 atomic layers, and was built at the bulk's r²SCAN+rVV10 lattice constants. Its lowest two layers are held, as is the underside's ending of H on three dangling bonds in four. The top's reconstruction and cover were chosen, and weren't tested against others. For this record DFT relaxed all but the 56 held atoms of the slab's 137 (Ga₄₅As₅₆C₃H₃₃), in a periodic cell of 15.97 by 15.97 Å at 90° (2.55 nm²) that is 27.5 Å high.", "dft": "Plane-wave PAW DFT in our DFT code, with a cutoff of 510 eV (around which the plane waves fade out), the single k-point (0.25, 0.25), Gaussian smearing of 0.02 eV and a dipole correction. Structures were converged on r²SCAN+rVV10's own forces, to 0.03 eV/Å unless a doubt says otherwise, by our optimiser, in which a learned potential only chooses the next point. Each energy is then a single point with a search for lower electronic states, magnetic ones included. The values in HSE06-D3(BJ), rev-vdW-DF2, RPBE and ωB97M-V are such single points on r²SCAN+rVV10's structures, and not those methods' own minima or saddles. RPBE has no dispersion term, so can put a state that dispersion binds, as it does a large adsorbed molecule, far too high.", "search": "Paths were searched with the potential PET-MAD (PET-MAD-S 1.6, learned from r²SCAN without spin), with D3(BJ) added. From 10 choices of reacting atoms it relaxed 97 poses with the bonds half made, tried to climb from 16 of them to saddles, and drove the bonds from 26 other starts, and found 16 paths, repeats included. The choices were of these sorts: the group's CH₃ moves to a surface As atom that is bonded to its site, and its Ga atom bonds to a surface As atom that is bonded to its site; the group's CH₃ moves to a surface As atom that is bonded to its site, and its Ga atom bonds to a surface As atom that is two bonds from its site; the group's CH₃ moves to a surface As atom that is bonded to its site, and its Ga atom bonds to a surface Ga atom that is two bonds from its site; the group's CH₃ moves to a surface As atom that is two bonds from its site, and its Ga atom bonds to a surface As atom that is bonded to its site; the group's CH₃ moves to a surface As atom that is two bonds from its site, and its Ga atom bonds to a surface Ga atom that is two bonds from its site; the group's CH₃ moves to a surface As atom that is three or more bonds from its site, and its Ga atom bonds to a surface As atom that is bonded to its site; the group's CH₃ moves to a surface As atom that is three or more bonds from its site, and its Ga atom bonds to a surface As atom that is two bonds from its site; the group's CH₃ moves to a surface As atom that is three or more bonds from its site, and its Ga atom bonds to a surface Ga atom that is two bonds from its site; and 2 more. 3 of the lowest paths were then tried in DFT. The record gives one that runs downhill from the gas if there is one, and otherwise the lowest, preferring those without side reactions. Each saddle has a negative curvature in DFT, and was followed down on both sides. A lower path, or another reaction altogether, may exist.", "zero_point_terms": "They are harmonic, from the vibrations of 15 atoms at and around the reacting bonds, with all the others held. Each is for r²SCAN+rVV10's own states, and needn't suit a method whose value is between others.", "warnings": "The optimiser's points go through the program's interface for dynamics, which can warn of a trajectory's energy whenever the search jumps to an unrelated structure. A real change of electronic state at a given structure shows against its single point, and is then listed as a doubt."}, "known_errors": ["This sort of step missed our check against measurements. Against a barrier that we estimated from the measured lifetime of SiH₃ on Si(001) and an assumed prefactor, with zero-point terms added and the lowest of our mechanisms, r²SCAN+rVV10 was 0.34 eV too low (36% of its size). On the same structures the error was 0.34 eV (37%) in HSE06-D3(BJ), 0.53 eV (56%) in rev-vdW-DF2, 0.40 eV (43%) in RPBE.", "In 94 random steps of this kind, a second search with two to four times the tries found a path more than 0.1 eV lower, or one with no barrier, in 6, where barriers averaged 1.0 eV. Six slower ones hadn't ended, and neither search can find a mechanism that wasn't among its routes.", "On our structures, mostly of non-metals, VASP's single points repeated 133 of r²SCAN+rVV10's barriers to 0.008 eV on average (1% of their mean size), and 159 reaction energies to 0.012 eV (1%). A finer k-mesh moved such values by under 0.01 eV on average (under 1%), and by 0.17 eV at most.", "Energies are electronic ones, extrapolated to no smearing, with no zero-point, thermal or entropy terms and no spin–orbit coupling. They hold for this slab and coverage, and the slab's size wasn't varied for this case."], "doubts": ["Some of these results are doubtful; see the notes after them."], "reacting_bonds": {"site_and_mechanism": "the group's CH₃ moves to a surface Ga atom that is two bonds from its site, and its Ga atom bonds to a surface As atom that is bonded to its site", "bonds_to_form": ["C130–Ga17", "Ga129–As6"], "bonds_to_break": ["Ga129–C130"]}, "outcome": "One saddle was found on the path.", "values": [{"quantity": "barrier", "definition": "The energy of the saddle less that of the surface before the step. The path itself starts 0.10 eV above the latter, and no barrier between those two was calculated.", "eV": {"r²SCAN+rVV10": 1.2, "HSE06-D3(BJ)": 1.27, "rev-vdW-DF2": 1.22, "RPBE": 1.32, "ωB97M-V": 1.3}, "agreement": "The slab's 4 methods with dispersion span 0.10 eV, or 8% of r²SCAN+rVV10's value.", "zero_point_term_to_add_eV": {"r²SCAN+rVV10": -0.03}}, {"quantity": "reverse barrier", "definition": "The energy of the saddle less that of the path's end.", "eV": {"r²SCAN+rVV10": 0.85, "HSE06-D3(BJ)": 0.91, "rev-vdW-DF2": 0.85, "RPBE": 0.99, "ωB97M-V": 0.9}, "agreement": "The slab's 4 methods with dispersion span 0.06 eV, or 7% of r²SCAN+rVV10's value.", "zero_point_term_to_add_eV": {"r²SCAN+rVV10": -0.03}}, {"quantity": "reaction energy", "definition": "The energy of the path's end less that of the surface before the step. It's negative where the step releases energy. The product is the minimum in which this path ends, and may not be the lowest.", "eV": {"r²SCAN+rVV10": 0.34, "HSE06-D3(BJ)": 0.36, "rev-vdW-DF2": 0.37, "RPBE": 0.33, "ωB97M-V": 0.4}, "agreement": "The slab's 4 methods with dispersion agree on the sign, and span 0.06 eV, or 18% of r²SCAN+rVV10's value. RPBE, without dispersion, has the same sign as r²SCAN+rVV10.", "zero_point_term_to_add_eV": {"r²SCAN+rVV10": 0.0}}, {"quantity": "reaction energy to the lowest product found", "definition": "The same equation's energy, to the lowest product of a separate search over sites and conformers, which a learned potential proposed and DFT relaxed. No path to that product was calculated. This case's series take this value. Its route or site, before it relaxed: the group's CH₃ moves to a surface As atom that is bonded to its site, and its Ga atom bonds to a surface Ga atom that is two bonds from its site. In it As6 is bonded to C130, As4, Ga16 and Ga17; Ga17 is bonded to As31, As35, Ga129 and As6; Ga129 is bonded to C134, Ga17, As32 and As36; C130 is bonded to H132, H131, H133 and As6.", "eV": {"r²SCAN+rVV10": -0.2, "HSE06-D3(BJ)": -0.26, "rev-vdW-DF2": -0.12, "RPBE": -0.09, "ωB97M-V": -0.12}, "agreement": "The slab's 4 methods with dispersion agree on the sign, and span 0.14 eV, or 70% of r²SCAN+rVV10's value. RPBE, without dispersion, has the same sign as r²SCAN+rVV10."}], "rate_constants": {"about": "log₁₀ of rates in s⁻¹ over one saddle at one site, by harmonic transition-state theory. Each takes its method's energies, and r²SCAN+rVV10's quantum vibrations of the atoms that the zero-point terms cover, with those under 50 cm⁻¹ raised to that. The spread is that of the methods with dispersion. It isn't the whole error, since tunnelling, other paths, anharmonic motion and the other atoms' entropy are left out. None is given where a barrier is too low for the theory, or from a molecule that the method binds by under 3kT. They haven't been checked against measurements, and aren't rates of growth or etching.", "tables": [{"of": "From the surface before the step over the saddle.", "rates": [{"celsius": 400, "log10_per_second": {"r²SCAN+rVV10": 3.6, "HSE06-D3(BJ)": 3.0, "rev-vdW-DF2": 3.5, "RPBE": 2.7, "ωB97M-V": 2.8}, "spread_in_decades": 0.8}, {"celsius": 550, "log10_per_second": {"r²SCAN+rVV10": 5.2, "HSE06-D3(BJ)": 4.7, "rev-vdW-DF2": 5.1, "RPBE": 4.5, "ωB97M-V": 4.6}, "spread_in_decades": 0.6}, {"celsius": 700, "log10_per_second": {"r²SCAN+rVV10": 6.3, "HSE06-D3(BJ)": 5.9, "rev-vdW-DF2": 6.2, "RPBE": 5.7, "ωB97M-V": 5.8}, "spread_in_decades": 0.5}]}, {"of": "Backwards from the path's end over the saddle.", "rates": [{"celsius": 400, "log10_per_second": {"r²SCAN+rVV10": 5.6, "HSE06-D3(BJ)": 5.2, "rev-vdW-DF2": 5.6, "RPBE": 4.6, "ωB97M-V": 5.3}, "spread_in_decades": 0.4}, {"celsius": 550, "log10_per_second": {"r²SCAN+rVV10": 6.7, "HSE06-D3(BJ)": 6.4, "rev-vdW-DF2": 6.8, "RPBE": 5.9, "ωB97M-V": 6.5}, "spread_in_decades": 0.4}, {"celsius": 700, "log10_per_second": {"r²SCAN+rVV10": 7.5, "HSE06-D3(BJ)": 7.2, "rev-vdW-DF2": 7.6, "RPBE": 6.8, "ωB97M-V": 7.3}, "spread_in_decades": 0.4}]}]}, "states": {"about": "All of these are r²SCAN+rVV10's, unless a key names another method. An atom's number is its place in the cell, and a bonded neighbour is any atom within about 1.3 times the sum of the covalent radii, which at a saddle can be a mere contact. Energies count from the surface before the step, with any arriving gas far away. An imaginary wavenumber is from DFT's curvature along a direction that the optimiser's model gave, so its size is a lower limit. Bader's charges are left out where their basins were doubtful, and on a slab with covalent bonds between like atoms, where their signs can mislead. Löwdin's are on another scale, and are too positive by the electrons that their orbitals miss, as their mean shows. A slab's gap and edges are those of the whole thin slab at its k-points, surface states and underside included, so they aren't the material's own. Those points omit Γ, so they can overstate even the slab's gap, and serve only to compare states. The dipole is the whole cell's, and is positive where its positive end is on top.", "in_order": [{"state": "the surface before the step", "is": "a minimum", "energy_eV": 0.0, "lengths_Å": {"C130–Ga17": 6.2, "Ga129–As6": 3.84, "Ga129–C130": 1.95}, "bonded_neighbours_Å": {"As6": "Ga17 2.39, Ga16 2.52, As4 2.49", "Ga17": "As6 2.39, As31 2.40, As35 2.45", "Ga129": "C130 1.95, C134 1.95, As4 2.48, As3 2.98", "C130": "H131 1.09, H132 1.09, H133 1.09, Ga129 1.95"}, "loewdin_charges_e": {"As6": -0.05, "Ga17": 0.23, "Ga129": 0.67, "C130": -0.75, "mean of all atoms": 0.03}, "gap_eV": {"r²SCAN+rVV10": 1.55, "HSE06-D3(BJ)": 1.99}, "band_edges_from_the_vacuum_eV": {"r²SCAN+rVV10": {"highest_filled": -5.01, "lowest_empty": -3.46}, "HSE06-D3(BJ)": {"highest_filled": -5.23, "lowest_empty": -3.25}}, "dipole_e_Å": -0.37}, {"state": "the path's start", "is": "a minimum", "energy_eV": 0.1, "lengths_Å": {"C130–Ga17": 5.08, "Ga129–As6": 2.74, "Ga129–C130": 1.95}, "other_bonds_since_the_reactants": "As3–Ga129 parted"}, {"state": "the saddle", "is": "a saddle", "energy_eV": 1.2, "lengths_Å": {"C130–Ga17": 2.16, "Ga129–As6": 2.33, "Ga129–C130": 2.29}, "angles_deg": {"Ga129–C130–Ga17": 80, "C130–Ga129–As6": 102}, "imaginary_wavenumber_per_cm": 114, "bonded_neighbours_Å": {"As6": "Ga129 2.33, Ga17 2.46, Ga16 2.55, As4 2.52", "Ga17": "C130 2.16, As31 2.41, As6 2.46, As35 2.48", "Ga129": "C134 1.94, C130 2.29, As6 2.33, As4 2.81", "C130": "H132 1.09, H131 1.10, H133 1.10, Ga17 2.16, Ga129 2.29"}, "loewdin_charges_e": {"As6": -0.01, "Ga17": 0.26, "Ga129": 0.66, "C130": -0.76, "mean of all atoms": 0.03}, "gap_eV": {"r²SCAN+rVV10": 1.35, "HSE06-D3(BJ)": 1.77}, "dipole_e_Å": -0.16, "other_bonds_since_the_reactants": "As3–Ga129 parted"}, {"state": "the path's end", "is": "a minimum", "energy_eV": 0.34, "lengths_Å": {"C130–Ga17": 1.96, "Ga129–As6": 2.38, "Ga129–C130": 4.83}, "bonded_neighbours_Å": {"As6": "Ga129 2.38, Ga16 2.49, Ga17 2.56, As4 2.56", "Ga17": "C130 1.96, As31 2.45, As35 2.49, As6 2.56", "Ga129": "C134 1.93, As6 2.38, As4 2.39", "C130": "H133 1.09, H132 1.09, H131 1.09, Ga17 1.96"}, "loewdin_charges_e": {"As6": -0.01, "Ga17": 0.32, "Ga129": 0.55, "C130": -0.72, "mean of all atoms": 0.03}, "gap_eV": {"r²SCAN+rVV10": 1.47, "HSE06-D3(BJ)": 1.9}, "dipole_e_Å": 0.01, "other_bonds_since_the_reactants": "As3–Ga129 parted"}]}, "structures": {"about": "Positions in Å of the reacting groups and the atoms that hold them, with the vacuum along +z. The slab is periodic in its plane, so two bonded atoms may be printed a cell apart. The minima and saddles are r²SCAN+rVV10's.", "the path's start": "As4 8.05 6.74 15.34; As6 8.03 9.25 15.49; Ga16 6.00 9.79 14.08; Ga17 9.58 9.83 13.75; As31 10.15 7.92 12.44; As35 10.10 11.99 12.76; Ga129 8.19 7.59 17.65; C130 10.02 7.65 18.32; H131 10.15 8.49 18.99; H132 10.23 6.73 18.87; H133 10.74 7.73 17.50; C134 6.50 7.77 18.62", "the saddle": "As4 8.12 6.77 15.54; As6 7.84 9.25 15.22; Ga16 5.73 9.87 13.94; Ga17 9.87 9.79 13.96; As31 10.17 7.93 12.46; As35 10.10 11.96 12.78; Ga129 9.62 8.86 16.67; C130 11.38 9.75 15.50; H131 11.42 10.57 16.23; H132 11.94 8.89 15.88; H133 12.03 10.09 14.68; C134 10.44 8.43 18.37", "the path's end": "As4 8.05 6.70 15.25; As6 8.00 9.25 15.25; Ga16 5.92 9.81 14.01; Ga17 10.22 9.88 14.13; As31 10.16 8.01 12.54; As35 10.08 11.96 12.77; Ga129 7.46 7.97 17.18; C130 11.54 9.99 15.58; H131 11.31 10.87 16.18; H132 11.48 9.11 16.21; H133 12.55 10.09 15.18; C134 6.69 7.94 18.95"}, "notes_on_the_results": {"doubts": ["As relaxed, the path's start differs from the surface as it was built and described: it has gained 1 As–Ga bond."]}, "run_times": ["relaxations with the learned potential PET-MAD and D3(BJ) (137 atoms): 79 s on 8 vCPUs (Intel Xeon).", "search for the step's paths with the learned potential PET-MAD and D3(BJ) (137 atoms): 5,838 s on 16 vCPUs (AMD EPYC).", "r²SCAN+rVV10 relaxation in our DFT code, with the learned potential PET-MAD choosing the steps, 5 runs (137 atoms): 116 to 929 s each on 16 vCPUs (AMD EPYC, Intel Xeon).", "r²SCAN+rVV10 single point in our DFT code, with a search for lower electronic states, 8 runs (137 atoms): 213 to 910 s each on 16 vCPUs (AMD EPYC, AMD EPYC 9755, Intel Xeon).", "r²SCAN+rVV10 search for saddles and their ends in our DFT code, with the learned potential PET-MAD choosing the steps (137 atoms): 3,115 s on 16 vCPUs (AMD EPYC).", "rev-vdW-DF2 single point in our DFT code, with a search for lower electronic states, 2 runs (137 atoms): 162 to 197 s each on 16 vCPUs (AMD EPYC).", "RPBE single point in our DFT code, with a search for lower electronic states, 2 runs (137 atoms): 181 to 232 s each on 16 vCPUs (AMD EPYC, Intel Xeon).", "HSE06-D3(BJ) single point in our DFT code, with a search for lower electronic states (137 atoms): 38 s on one H200.", "ωB97M-V single point in our DFT code, with a search for lower electronic states (137 atoms): 117 s on one H200.", "rev-vdW-DF2 single points on 2 structures in our DFT code, with a search for lower electronic states (137 atoms): 744 s on 16 vCPUs (Intel Xeon).", "RPBE single points on 2 structures in our DFT code, with a search for lower electronic states (137 atoms): 1,355 s on 16 vCPUs (Intel Xeon).", "a run of our DFT code that needed more memory, 4 runs (137 atoms): 463 to 1,346 s each on 16 vCPUs (AMD EPYC, Intel Xeon).", "HSE06-D3(BJ) single points on 2 structures in our DFT code, with a search for lower electronic states (137 atoms): 3,858 s on 32 vCPUs (AMD EPYC 9755).", "ωB97M-V single points on 2 structures in our DFT code, with a search for lower electronic states (137 atoms): 11,173 s on 32 vCPUs (AMD EPYC 9755).", "r²SCAN+rVV10 force constants by finite differences in our DFT code, 3 runs (137 atoms): 2,836 to 7,612 s each on 16 vCPUs (AMD EPYC, AMD EPYC 9755, Intel Xeon).", "search for the lowest product with the learned potential PET-MAD and D3(BJ) (137 atoms): 792 s on 16 vCPUs (AMD EPYC).", "HSE06-D3(BJ) single point in our DFT code, with a search for lower electronic states (137 atoms): 947 s on 32 vCPUs (Intel Xeon).", "ωB97M-V single point in our DFT code, with a search for lower electronic states (137 atoms): 2,839 s on 32 vCPUs (AMD EPYC)."]}